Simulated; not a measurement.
{"formula": "Tl2CuCoO4", "space_group": "Fddd", "property": "refractive index and optical absorption", "method": {"name": "r²SCAN+U+rVV10 by independent particles, moved to HSE06's gap, without excitons, local fields, phonons or spin–orbit coupling", "program": "dft", "known_error": "We have no test on magnets, and in our tests on 54 other crystals with direct gaps over 1.2 eV, it missed the refractive index measured below the gap by 3% on average."}, "notes": ["The onsets share the error of HSE06's gap. In our tests on 44 magnetic insulators of 3d metals, HSE06 missed the measured gap, mostly an edge of absorption, by 0.7 eV on average, and was usually too wide.", "The remaining notes are on the crystal's structure and ground state.", "r²SCAN binds monovalent Cu in oxides too weakly against divalent Cu and the metal, by about 0.1 eV for each Cu atom in our test against measurement. So it makes Cu₂O unstable against CuO and Cu, though the real one is stable.", "In our tests on oxides, the gap in r²SCAN with a U missed measured ones by 0.5 eV on average, and was about as often too wide as too narrow.", "r²SCAN+U+rVV10 can choose the wrong magnetic order, or give one to a crystal that really has none."], "caution": "Some of these results are doubtful; see the notes after them.", "structure": {"origin_choice": 2, "cell": {"a": 5.356, "b": 11.688, "c": 19.652}, "sites": [["Tl", "16g", 0.125, 0.125, 0.2934], ["Cu", "8a", 0.125, 0.125, 0.125], ["Co", "8b", 0.125, 0.125, 0.625], ["O", "32h", 0.1251, 0.2701, 0.8706]], "relaxed_in": "r²SCAN+U+rVV10 (U = 2.3 eV on Co)", "starting_structure": "a calculated one from the Alexandria database"}, "values": {"refractive_index_at_long_wavelengths": 2.29, "electronic_permittivity": 5.25, "refractive_index_at_589_nm": 2.59, "refractive_index_at_589_nm_by_polarisation": {"along a": 2.62, "along b": 2.98, "along c": 2.13}, "birefringence_at_long_wavelengths": 0.357, "birefringence_at_589_nm": 0.858, "abbe_number": null, "onset_of_direct_absorption_at_1_per_μm_eV": 1.74, "onset_above_band_gap_eV": 0.13, "onset_of_direct_absorption_at_10_per_μm_eV": 3.2, "direct_absorption_at_589_nm_per_μm": 5.9, "efficiency_of_an_ideal_solar_cell_0.5_μm_thick_by_direct_absorption_percent": 25.0}, "ground_state": {"method": "r²SCAN+U+rVV10", "program": "dft", "energy_above_hull_meV_per_atom": 203, "magnetic_order": "antiferromagnetic"}, "notes_on_the_results": {"notes": ["Every transition is moved up by 0.93 eV, which makes the least direct gap 1.73 eV, as in HSE06. The band gap in HSE06 is 1.61 eV, and without phonons nothing is absorbed between the two.", "The transition across r²SCAN+U+rVV10's least direct gap is weak: its Kane energy 2|p|²/m is 0.17 eV, as a mean over polarisations (0.00 along a, 0.00 along b and 0.50 along c). The first transition at that point whose mean Kane energy is 1 eV or more lies 2.42 eV higher.", "Some polarisation reaches 1 per μm at 1.73 eV, and at 2.09 eV all of them do, a spread of 0.37 eV. By axis, it is first reached at 2.09 eV along a, 1.88 eV along b and 1.73 eV along c.", "Up to 9 eV, the mean ε₂, smoothed by 0.1 eV, has peaks of 1.7 at 2.2 eV, 6.0 at 4.7 eV and 6.3 at 6.6 eV.", "Light of 589 nm lies above the direct gap, so the index there is the real part of a complex one, which we haven't tested and which can change fast with the wavelength. The mean index doesn't rise from 656 nm to 486, where it is 2.60 and 2.47, so it has no Abbe number.", "Sunlight (AM1.5G) offers 25.1 mA/cm² above the band gap of 1.61 eV, of which a film 500 nm thick on a mirror, with no reflection at its front, absorbs 20.8 by direct transitions. With only the radiative loss of a perfect absorber with that gap, a film's efficiency would be 25.0%. That is as uncertain as the absorption near the edge.", "The shift exceeds the gap that it corrects, so the strength of the absorption near the edge is uncertain. Where that absorption is strong, the index is uncertain too, even at long wavelengths. In a magnet one shift for all transitions is crude, and those within an ion's own shell, which colour many such crystals, are missing. Local fields would lower the index and the absorption most for light polarised perpendicular to its layers. In our tests on four layered semiconductors, that index less the one within the layers was 0.2 to 0.6 too high, so a large birefringence may be half the real one, and a small one many times too small or of the wrong sign. If p, d or f levels of Tl form a band edge, spin–orbit coupling mixes them, which can brighten a weak or forbidden transition, though not one that parity forbids, and can shrink the spread between polarisations.", "The order of its spins splits polarisations that the given structure makes alike, so the spread of the onsets is unsure, and the birefringence may owe something to that order.", "The remaining notes are on the crystal's structure and ground state.", "One compound that might be among its lowest competing phases, Cu₅Co₁₉O₃₂ (structure by analogy, space group R3m, with 56 atoms in its primitive cell), went uncalculated, so the energy above the hull may be too low."]}, "run_times": {"this_property": ["HSE06 single point with band energies (32 atoms, 12 k-points, bands at 7 k-points, spin-polarised): 2.8 min on 32 vCPUs (Intel Xeon).", "r²SCAN+U+rVV10 single point with independent-particle optics (32 atoms, 80 k-points, 311 bands, k·p interpolation between the k-points, spin-polarised): 7.0 min on 16 vCPUs (Intel Xeon).", "r²SCAN+U+rVV10 single point with independent-particle optics (32 atoms, 80 k-points, 1 k-point for the optics, 64 empty bands, spin-polarised): 2.2 min on 16 vCPUs (Intel Xeon).", "Together these used 4.0 vCPU-hours."]}}